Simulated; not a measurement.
{"formula": "C10H22O2Sn", "space_group": "P-1", "property": "Mössbauer parameters", "of": {"nucleus": "119Sn"}, "method": {"name": "r²SCAN+rVV10", "program": "dft", "known_error": "In our tests its isomer shifts missed 27 measured ones by 0.12 mm/s on average, and its splittings were typically a quarter off, and too large for tin(II)."}, "notes": ["The parameters are for atoms at rest. Velocities are for the γ ray of 23.87 keV. The splitting has the sign of eQVzz, for the excited level's tabulated quadrupole moment Q of −132 mb (Stone, IAEA, INDC(NDS)-0833, 2021).", "The isomer shift is against CaSnO₃ or SnO₂, from the density at the nucleus by a straight line that is fitted to the measured shifts of 27 sites. How well it ranks similar crystals hasn't been tested.", "Spin–orbit coupling is left out, which can move the gradients at and beside Sn. In our tests it moved some heavy elements' by next to nothing, and Bi's in Bi₂Se₃ by over half.", "The remaining notes are on the crystal's structure and ground state.", "The gap in r²SCAN+rVV10 is typically 20 to 30% too narrow, by our tests."], "values": {"sites": {"Sn": {"isomer_shift_mm_per_s": 3.1, "quadrupole_splitting_mm_per_s": 2.24, "Vzz_1e21_V_per_m2": -26.8, "asymmetry": 0.19, "Vzz_axis": "at 45° to its shortest bond (to O)"}}}, "structure": {"cell": {"a": 6.07, "b": 9.339, "c": 10.991, "alpha": 73.75, "beta": 81.71, "gamma": 84.14}, "sites": [["Sn", "2i", 0.2408, 0.105, 0.4725], ["H", "2i", 0.0025, 0.1338, 0.0061], ["H", "2i", -0.0006, 0.9961, 0.8424], ["H", "2i", 0.1457, 0.5966, 1.0056], ["H", "2i", 0.1554, 0.7147, 0.6562], ["H", "2i", 0.1904, 0.5341, 0.8659], ["H", "2i", 0.2025, 0.6037, 0.3109], ["H", "2i", 0.1916, 0.8148, 0.3971], ["H", "2i", 0.194, 0.3581, 0.196], ["H", "2i", 0.1894, 0.1785, 0.72], ["H", "2i", 0.243, 0.3074, 0.0505], ["H", "2i", 0.189, 0.3263, 0.7908], ["H", "2i", 0.2539, 0.9134, 0.8986], ["H", "2i", 0.251, 0.8483, 0.1532], ["H", "2i", 0.2217, 0.3636, 0.6223], ["H", "2i", 0.2809, 0.1711, 0.195], ["H", "2i", 0.3446, 0.8262, 0.6911], ["H", "2i", 0.3804, 0.6511, 0.8923], ["H", "2i", 0.429, 0.5085, 0.392], ["H", "2i", 0.4003, 0.7132, 0.4901], ["H", "2i", 0.4477, 0.5464, 0.2243], ["H", "2i", 0.4637, 0.9627, 0.1564], ["H", "2i", 0.5239, 0.8159, 0.0817], ["C", "2i", 0.0666, 0.7672, 0.8356], ["C", "2i", 0.0808, 0.8933, 0.8961], ["C", "2i", 0.1667, 0.8102, 0.695], ["C", "2i", 0.1767, 0.2696, 0.1513], ["C", "2i", 0.204, 0.6291, 0.9036], ["C", "2i", 0.2649, 0.2831, 0.7104], ["C", "2i", 0.3846, 0.5913, 0.3053], ["C", "2i", 0.3724, 0.8007, 0.4019], ["C", "2i", 0.4274, 0.8486, 0.1628], ["C", "2i", 0.4824, 0.7414, 0.2889], ["O", "2i", 0.0624, 0.941, 0.6181], ["O", "2i", 0.4508, 0.937, 0.4072]], "relaxed_in": "r²SCAN+rVV10", "starting_structure": "a measured one from the Crystallography Open Database"}, "ground_state": {"method": "r²SCAN+rVV10", "program": "dft", "energy_above_hull_meV_per_atom": 85, "magnetic_order": "none"}, "notes_on_the_results": {"notes": ["By Löwdin's projections, Sn's valence shell holds 1.71 s and 1.40 p electrons, of which the p orbital along the axis of Vzz holds 0.68 electrons, and the two across it 0.36 each on average. These counts move charge from anions to cations, so they compare only between sites with like neighbours, and to about 0.03 electron. In our tests such counts followed large changes of a gradient, but not always those of about 10%. In a few test crystals an s electron was worth about +3.6 mm/s of shift, and a p electron −0.4.", "The remaining notes are on the crystal's structure and ground state.", "Its volume ends 5% smaller than in the measured structure from which it began. The calculation leaves out thermal and zero-point expansion."]}, "run_times": {"this_property": ["r²SCAN+rVV10 single point with electric field gradients (70 atoms, 72 k-points): 22 s on 16 vCPUs (AMD EPYC).", "r²SCAN+rVV10 single point (70 atoms, 72 k-points): 54 s on 16 vCPUs (AMD EPYC).", "Together these used 20 vCPU-minutes."]}}